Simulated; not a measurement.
{"formula": "AsP3", "space_group": "Cm", "property": "spin–orbit splittings at the band edges", "method": {"name": "r²SCAN with spin–orbit coupling", "program": "dft", "known_error": "In our tests on 11 semiconductors with no atom heavier than tellurium, r²SCAN's split-off energies were typically 5% under the measured ones (in Carrier and Wei, arXiv:cond-mat/0403409), while its gaps are usually too narrow, and its spin splittings have had only one test against measurement (Sakano et al., arXiv:1205.3005)."}, "notes": ["The bands, and so the gap, were made self-consistent with spin–orbit coupling, with no atom moved.", "Coordinates of k are in the reciprocal axes of the conventional cell."], "caution": "The crystal's structure or ground state is in some doubt; see the notes after the results.", "values": {"r²SCAN_gap_without_the_coupling_eV": 0.17, "r²SCAN_gap_with_the_coupling_eV": 0.16, "valence_top_at": "near k = (0.99, 0, 0.01)", "conduction_bottom_at": "near k = (0.51, 0, 0.27)", "valence_spin_splitting_meV": 0, "valence_spin_splitting_coefficient_α_eV_Å": "under 0.05", "conduction_spin_splitting_meV": 23}, "structure": {"cell": {"a": 10.968, "b": 3.35, "c": 5.803, "beta": 121.93}, "sites": [["As", "2a", 0, 0, 0], ["P", "2a", 0.1423, 0, 0.8021], ["P", "2a", 0.5143, 0, 0.5098], ["P", "2a", 0.6437, 0, 0.3128]], "relaxed_in": "r²SCAN+rVV10", "starting_structure": "a calculated one from the Alexandria database"}, "ground_state": {"method": "r²SCAN+rVV10", "program": "dft", "energy_above_hull_meV_per_atom": 61, "magnetic_order": "none"}, "notes_on_the_results": {"notes": ["Without the coupling, neither edge is a threefold level that lies clear of the other bands, so no split-off energy is given.", "Spins at the valence edge: the band's two branches lie within 1 meV of each other. Near the zone-boundary point k = (1, 0, 0) they have no splitting that is linear in k, or one with a coefficient under 0.05 eV Å.", "Spins at the conduction edge: the band's two branches lie 23 meV apart, with their spins along [0 1 0]. The edge is a valley away from the k-points at which time reversal makes them meet, so it has no Rashba coefficient.", "The remaining notes are on the crystal's structure and ground state.", "In r²SCAN+rVV10, a gap as narrow as this crystal's is often half the real one, or less."]}, "run_times": {"this_property": ["r²SCAN single point, 2 runs (4 atoms): 3 s (108 k-points) and 7 s (432 k-points) on 4 vCPUs (Intel Xeon).", "r²SCAN single point with band energies, 5 runs (4 atoms, 270 k-points): from 5 s (bands at 20 k-points) to 15 s (bands at 387 k-points) on 4 vCPUs (Intel Xeon), summing to 37 s.", "r²SCAN+SOC single point with band energies (4 atoms, 189 k-points, with a search for the band edges): 31 s on 16 vCPUs (Intel Xeon).", "Together these used 11 vCPU-minutes."]}}